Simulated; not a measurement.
{"formula": "CaCo2(P2O7)2", "space_group": "P1", "property": "altermagnetism and spin splitting", "method": {"name": "r²SCAN+U (U = 2.3 eV on Co)", "program": "dft", "known_error": "Its classing of a given order agreed with a second analysis for all 137 antiferromagnets in our tests, so it is as sure as the calculated order and structure."}, "notes": ["The remaining notes are on the crystal's structure and ground state.", "In our tests on oxides, the gap in r²SCAN with a U missed measured ones by 0.5 eV on average, and was about as often too wide as too narrow.", "r²SCAN+U can choose the wrong magnetic order, or give one to a crystal that really has none."], "caution": "The crystal's structure or ground state is in some doubt; see the notes after the results.", "structure": {"cell": {"a": 6.343, "b": 6.25, "c": 6.965, "alpha": 65.37, "beta": 86.14, "gamma": 81.7}, "sites": [["Ca", "1a", 0.0619, -0.0719, 0.0887], ["Co", "1a", 0.217, 0.2032, 0.3992], ["Co", "1a", 0.516, 0.3559, 0.9697], ["P", "1a", 0.0019, 0.486, 0.9307], ["P", "1a", 0.2705, 0.6196, 0.5316], ["P", "1a", 0.4827, 0.9333, 0.824], ["P", "1a", 0.7379, 0.0659, 0.4154], ["O", "1a", 0.0748, 0.5933, 0.6907], ["O", "1a", 0.1985, 0.3164, 0.058], ["O", "1a", 0.2155, 0.52, 0.3764], ["O", "1a", 0.2652, 0.8855, 0.3949], ["O", "1a", 0.2708, 0.0621, 0.7134], ["O", "1a", 0.4702, 0.4988, 0.6566], ["O", "1a", 0.4617, 0.6731, 0.9603], ["O", "1a", 0.5372, 0.2279, 0.297], ["O", "1a", 0.5398, 0.0475, 0.9656], ["O", "1a", 0.662, 0.943, 0.6563], ["O", "1a", 0.8134, 0.8773, 0.341], ["O", "1a", 0.8373, 0.3243, 0.9463], ["O", "1a", 0.9136, 0.2076, 0.4192], ["O", "1a", 0.9303, 0.6832, -0.0064]], "relaxed_in": "r²SCAN+U (U = 2.3 eV on Co)", "starting_structure": "a calculated one from the Materials Project"}, "values": {"is_altermagnet": false, "largest_spin_moment_within_a_sphere_μB": 3.07}, "ground_state": {"method": "r²SCAN+U", "program": "dft", "energy_above_hull_meV_per_atom": 49, "magnetic_order": "antiferromagnetic"}, "notes_on_the_results": {"notes": ["In the calculated order, spins are parallel out to 5.00 Å, and opposed in all of the Co1–Co2 pairs at 5.27 Å and in all at 5.29 Å. An element's sites are numbered as they come in the structure. The real crystal's pattern can be another.", "It isn't an altermagnet, since a translation takes one spin's atoms to the other's, which makes the two spins' bands the same at every k-point. None of the orders that were searched is one.", "The remaining notes are on the crystal's structure and ground state.", "The crystal's relaxation moved far from the starting structure.", "In r²SCAN+U, a start with all its Co switched from high to low spin relaxes to about 268 meV per switched Co above the ground state. A start with 1 of a cell's 2 Co atoms switched from high to low spin relaxes to about 268 meV per switched Co above the ground state, with its net moment held. Any remaining spins were started parallel, so each figure includes whatever that costs against their best order. The balance between spin states depends strongly on the U, so the real crystal may be in another."]}}